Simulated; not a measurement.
{"property": "formation energy and charge levels of a defect in a 2D semiconductor or insulator", "host": "monolayer MoSe₂ (2H)", "formula": "MoSe2", "defect": "O on a site of Se beside a vacancy on a site of Se across the layer", "symbol": "O_Se–v_Se(across)", "series": ["Atoms on a site of Se, beside a vacancy on a site of Se across the layer, in monolayer MoSe₂, with what is put in changing", "Monolayers with O on the site of an anion beside a vacancy on the site of an anion across the layer, with the host changing"], "method": "Plane-wave PAW DFT in our DFT code, on a free-standing monolayer that repeats only in its plane, with no symmetry and no vibrations. r²SCAN+rVV10 made 67 rough relaxations in a cell of 48 sites at one k-point, from different sites, remade bonds, random moves and net spins, and from the lowest neutral shapes among 120 relaxations in the learned potential PET-MAD and in another. r²SCAN+rVV10 relaxed the lowest few at each charge in the main cell of 108 sites at Γ, and HSE06, which has no dispersion here, relaxed the lowest few of those, and each charge's shape at the next. r²SCAN+rVV10 also tried HSE06's lowest. rev-vdW-DF2 relaxed only r²SCAN+rVV10's lowest, or failing that HSE06's. Each of these three functionals has its own lattice, which is held. Forces were brought under 0.025 eV/Å. The charges from −2 to +2 were tried. The screened hybrid is a single point on HSE06's structure. It is r²SCAN with a share of exact exchange that follows the sheet's calculated screening, from 6% at short range to 100% at long range. Spin–orbit coupling is only in the values that name it, which are single points with any moment along the normal. Each listed charge's lowest state in the main cell was tested by our DFT code's search for lower electronic states. A charged cell is corrected to a lone defect by our own form of the dielectric-slab correction (after Komsa and others, Phys. Rev. X 4, 031044), with r²SCAN+rVV10's static polarisabilities and the far atoms' potentials.", "lab_check_and_known_error": "This kind missed its lab check for levels, sites and ionisation energies, and passed it for the type of doping. The levels were measured by tunnelling in Mo and W dichalcogenides on substrates, while these sheets are free, and are themselves uncertain by 0.1 to 0.35 eV. With spin–orbit shifts added, HSE06's one-electron levels missed 21 measured depths by 0.30 eV on average (14% of the gap, against a mark of 10%), mostly by being shallower, and ordered 87% of clearly different pairs rightly. Its charge transition levels missed 12 by 0.29 eV (15%), the screened hybrid's by 0.27 (14%), and both ordered only 55% rightly. HSE06 had the measured type of doping in 24 of 26 cases, and the site, shape or spin in 10 of 14, some of them measured on thicker crystals, and two hosts' ionisation energies missed by 3% on average. Before doubtful measurements were set aside those were 25 of 29, 10 of 15 and, for three hosts, 6%. No formation energy was checked against a measurement. In r²SCAN+rVV10, and mostly in Mo and W dichalcogenides, a cell about twice as large moved formation energies and levels by 0.02 eV on average (under 1% of the mean energy or gap), though a shallow carrier's can move by 0.2. In that functional VASP repeated 49 formation energies to 0.02 eV on average (0.7% of their mean size), and 99 levels to under 0.01 eV (0.3% of the gap). In 59 cases from across this kind, a search with three times the starts found an HSE06 state that was over 0.1 eV lower (4% of a typical gap) at 10 of 195 charges, by up to 0.85 eV, though at none in a Mo or W dichalcogenide.", "definitions": "A defect counts as named while its guests stay near their sites and no other atom leaves its own by most of a bond. Other defects of the same atoms, such as swaps, weren't searched in full. Charge transition levels are thermodynamic, between the lowest shapes and spins found at each charge, and include the weakly screened energy of charging a sheet in vacuum. Of the band gaps, only the screened hybrid's and G₀W₀'s have that energy too, so a level just beyond another method's edge (a negative depth) can be inside a free sheet's gap. The screened hybrid's depths can be a few tenths of an eV too large, as its gap is mostly wider than G₀W₀'s and lacks spin–orbit coupling. A substrate or a dielectric would narrow the gap, and make donors and acceptors shallower. A carrier spreads over the cell if its mean weight on the outer half of the atoms is over 60% of that on all. A charge that is only such a carrier isn't counted, and a method that doesn't hold a charge has no value for its levels. A defect that is positive at mid-gap acts as a donor, and one that is negative as an acceptor, while a neutral one may still be a deep trap. There two charges are given where a level lies within 0.1 eV, and a neutral defect's spread carrier counts as given up. The screening length is 2π times the in-plane polarisability. One-electron levels are Kohn–Sham eigenvalues above that method's valence band, aligned by the far atoms with no charge correction. They're among the ten bands on either side of the last filled one, less those that spread over the cell. Without spin or spin–orbit coupling each holds two electrons. HSE06's solid reservoirs have r²SCAN+rVV10's cells, which are scaled to its own minimum unless they hold layers, chains or molecules. In a limit that is rich in one of the host's elements, the monolayer sets the other's, and no further compound is considered. A method in which the monolayer is unstable against its elements has no such limits. Heights count from the bent sheet, and nearest atoms are in Å from the defect's middle, with z along the normal. Moments are Hirshfeld's. A small v is a vacancy.", "notes": ["In HSE06 the level to the charge +2 lies well inside the valence band, and isn't listed.", "In HSE06 the level to the charge -2 lies well inside the conduction band, and isn't listed."], "host_values": {"lattice_constants_Å": {"HSE06": [3.281], "r²SCAN+rVV10": [3.304], "rev-vdW-DF2": [3.304]}, "bonds_in_HSE06_Å": {"Mo–Se": [2.51]}, "band_gap_eV": {"HSE06": 1.98, "screened hybrid": 2.44, "r²SCAN+rVV10": 1.57, "rev-vdW-DF2": 1.49, "r²SCAN+rVV10 with spin–orbit coupling": 1.46, "G₀W₀ from r²SCAN, on HSE06's structure": 2.18}, "valence_band_from_the_vacuum_eV": {"HSE06": -5.72, "screened hybrid": -5.99, "r²SCAN+rVV10": -5.58, "rev-vdW-DF2": -5.53, "r²SCAN+rVV10 with spin–orbit coupling": -5.48}, "static_screening_length_in_r²SCAN+rVV10_Å": 49.5, "carriers_trapped_by_the_perfect_sheet": {"about": "In the same cells and methods, the sheet with no defect was searched for a pair of holes or of electrons that traps itself, from joined atoms and broken bonds, and in HSE06 for a single carrier, from a few distortions. A positive depth means that they are lower trapped than in the band, and a negative one that the state is metastable. No barrier to trapping was calculated, and none of this was checked against a measurement.", "states": [{"carriers": "an electron", "structure_in_HSE06": "No bond is made or broken. The largest moment is 0.53 μB, on Mo.", "transition": "(0/-1)", "below_the_conduction_band_eV": {"HSE06": -0.29, "screened hybrid": -0.07}}]}, "formation_energy_eV_per_formula_unit": {"HSE06": -2.31, "r²SCAN+rVV10": -2.05, "rev-vdW-DF2": -1.85}}, "formation_energy_when_neutral_eV": {"from O₂ gas and solid Se (P3_121)": {"HSE06": 1.47, "r²SCAN+rVV10": 1.08, "rev-vdW-DF2": 0.78}, "on the two limits": "They are lower bounds, since a guest's own compounds with the host's elements may form first, which can raise them by several eV.", "Mo-rich, with O from O₂ gas": {"HSE06": -0.84, "r²SCAN+rVV10": -0.96, "rev-vdW-DF2": -1.06}, "Se-rich, with O from O₂ gas": {"HSE06": 1.47, "r²SCAN+rVV10": 1.08, "rev-vdW-DF2": 0.78}}, "energy_to_part_it_into_its_two_neutral_defects_eV": {"HSE06": 0.25, "r²SCAN+rVV10": 0.24, "rev-vdW-DF2": 0.24}, "charge_with_the_Fermi_level_at_mid_gap": {"HSE06": "0", "screened hybrid": "0", "r²SCAN+rVV10": "0", "rev-vdW-DF2": "0"}, "charges_stable_within_the_gap": {"HSE06": [0, -1], "screened hybrid": [1, 0, -1]}, "charge_transition_levels": [{"transition": "(+1/0)", "from_the_vacuum_eV": {"HSE06": -5.73, "screened hybrid": -5.77, "r²SCAN+rVV10": -5.74, "rev-vdW-DF2": -5.8, "r²SCAN+rVV10 with spin–orbit coupling": -5.74}, "above_the_valence_band_eV": {"HSE06": -0.01, "screened hybrid": 0.22, "r²SCAN+rVV10": -0.16, "rev-vdW-DF2": -0.27, "r²SCAN+rVV10 with spin–orbit coupling": -0.26}, "below_the_conduction_band_eV": {"HSE06": 1.99, "screened hybrid": 2.22, "r²SCAN+rVV10": 1.73, "rev-vdW-DF2": 1.76, "r²SCAN+rVV10 with spin–orbit coupling": 1.72}}, {"transition": "(0/-1)", "from_the_vacuum_eV": {"HSE06": -4.22, "screened hybrid": -4.21, "r²SCAN+rVV10": -4.22, "rev-vdW-DF2": -4.15, "r²SCAN+rVV10 with spin–orbit coupling": -4.21}, "above_the_valence_band_eV": {"HSE06": 1.5, "screened hybrid": 1.78, "r²SCAN+rVV10": 1.36, "rev-vdW-DF2": 1.38, "r²SCAN+rVV10 with spin–orbit coupling": 1.27}, "below_the_conduction_band_eV": {"HSE06": 0.48, "screened hybrid": 0.66, "r²SCAN+rVV10": 0.21, "rev-vdW-DF2": 0.11, "r²SCAN+rVV10 with spin–orbit coupling": 0.19}}], "agreement_of_the_methods": "HSE06, r²SCAN+rVV10 and rev-vdW-DF2 agree on the sign of the formation energy from the elements, and span 0.69 eV, or 47% of the largest. HSE06, screened hybrid, r²SCAN+rVV10 and rev-vdW-DF2 agree on its charge at mid-gap. From the vacuum, the 4 functionals' (+1/0) levels span 0.07 eV, or 4% of HSE06's gap. From the vacuum, the 4 functionals' (0/-1) levels span 0.07 eV, or 4% of HSE06's gap.", "states": [{"charge": 1, "method": "HSE06", "net_spin_μB": 1, "structure": "One O lies 0.75 Å inwards from a site of Se, with 3 Mo at 1.99 Å. A site of Se is empty, and around it Mo–Mo is 3.08 Å, against 3.28 Å in the perfect sheet. The two sites are 3.30 Å apart, one above the other.", "largest_moments_μB": ["Mo 0.27", "Mo 0.27", "Mo 0.27", "O 0.16"], "Bader_charges_e": ["O -1.16"], "one_electron_levels_in_the_gap_eV": {"HSE06": ["1.19 (×2): up, empty, 69% on Mo, 30% on Se", "0.91: down, empty, 60% on Mo, 27% on Se, 13% on O", "1.42 (×2): down, empty, 70% on Mo, 28% on Se"], "r²SCAN+rVV10 with spin–orbit coupling": ["0.35: empty", "0.71 (×2): empty", "0.87: empty", "0.92: empty"]}, "charge_correction_eV": 0.71, "nearest_atoms": ["O 0.00 0.00 0.91", "Mo 0.00 -1.78 0.01", "Mo -1.54 0.89 0.00", "Mo 1.54 0.89 0.00", "Se -3.20 0.01 -1.65", "Se -1.61 2.76 -1.65", "Se 1.61 2.76 -1.64", "Se -1.58 -2.78 -1.64", "Se 1.59 -2.78 -1.64", "Se 3.20 0.01 -1.64", "Se -1.63 2.76 1.66", "Se -3.20 0.03 1.66", "Se 1.63 2.76 1.66", "Se -1.58 -2.79 1.66", "Se 1.58 -2.79 1.66", "Se 3.21 0.03 1.66", "Mo 0.00 3.72 0.01", "Mo -3.22 -1.86 0.01", "Mo 3.23 -1.86 0.01"], "next_states_found": [{"higher_by_eV": {"HSE06": 0.15}, "net_spin_μB": 1, "structure": "One O lies 1.07 Å inwards from a site of Se, with 3 Mo at 1.95 (×2) and 2.01 Å. A site of Se is empty, and around it Mo–Mo is 3.20 and 3.30 (×2) Å, against 3.28 Å in the perfect sheet. The two sites are 3.30 Å apart, one above the other."}]}, {"charge": 0, "method": "HSE06", "net_spin_μB": 0, "structure": "One O lies 0.53 Å inwards from a site of Se, with 3 Mo at 2.02 Å. A site of Se is empty, and around it Mo–Mo is 2.91 Å, against 3.28 Å in the perfect sheet. The two sites are 3.30 Å apart, one above the other. Of the host's atoms, these have drawn together: Mo–Mo from 3.28 to 2.91 Å (×3).", "Bader_charges_e": ["O -1.10"], "one_electron_levels_in_the_gap_eV": {"HSE06": ["1.64 (×2): empty, 69% on Mo, 30% on Se"], "r²SCAN+rVV10 with spin–orbit coupling": ["1.09 (×2): empty", "1.13 (×2): empty"]}, "nearest_atoms": ["O 0.00 0.00 1.13", "Mo 0.00 -1.68 0.00", "Mo -1.45 0.84 0.00", "Mo 1.46 0.84 0.01", "Se -1.58 2.73 -1.64", "Se 1.59 2.73 -1.64", "Se -3.16 0.01 -1.64", "Se -1.57 -2.74 -1.64", "Se 1.58 -2.74 -1.64", "Se 3.16 0.01 -1.64", "Se -1.60 2.73 1.66", "Se 1.60 2.73 1.66", "Se -1.57 -2.76 1.66", "Se 1.57 -2.76 1.66", "Se -3.17 0.02 1.66", "Se 3.17 0.02 1.66", "Mo 0.00 3.73 0.02", "Mo 3.23 -1.87 0.02", "Mo -3.23 -1.87 0.01"]}, {"charge": -1, "method": "HSE06", "net_spin_μB": 1, "structure": "One O lies 0.55 Å inwards from a site of Se, with 3 Mo at 2.03 Å. A site of Se is empty, and around it Mo–Mo is 2.91 (×2) and 3.05 Å, against 3.28 Å in the perfect sheet. The two sites are 3.30 Å apart, one above the other. Of the host's atoms, these have drawn together: Mo–Mo from 3.28 to 2.90 Å and Mo–Mo from 3.28 to 2.91 Å.", "largest_moments_μB": ["Mo 0.64", "Mo 0.63", "Mo -0.28", "Mo -0.14"], "Bader_charges_e": ["O -1.12"], "one_electron_levels_in_the_gap_eV": {"HSE06": ["0.09: up, filled, 59% on Mo, 31% on Se, 10% on O", "0.73: up, filled, 68% on Mo, 31% on Se", "0.22: down, filled, 59% on Mo, 30% on Se, 11% on O"], "r²SCAN+rVV10 with spin–orbit coupling": ["0.09: filled", "0.19: filled", "0.81: filled"]}, "charge_correction_eV": 0.74, "nearest_atoms": ["O 0.00 0.01 1.12", "Mo 0.00 -1.66 -0.01", "Mo -1.52 0.81 0.05", "Mo 1.52 0.81 0.04", "Se 1.60 2.70 -1.61", "Se -1.60 2.70 -1.61", "Se 1.58 -2.74 -1.64", "Se -1.58 -2.74 -1.64", "Se -1.57 -2.76 1.65", "Se 1.57 -2.76 1.65", "Se 3.19 -0.01 -1.64", "Se -3.19 -0.01 -1.64", "Se 1.60 2.76 1.68", "Se -1.60 2.76 1.68", "Se 3.21 -0.01 1.69", "Se -3.21 -0.01 1.69", "Mo 0.00 3.73 0.01"], "next_states_found": [{"higher_by_eV": {"HSE06": 0.19}, "net_spin_μB": 3, "structure": "One O lies 0.78 Å inwards from a site of Se, with 3 Mo at 2.01 Å. A site of Se is empty, and around it Mo–Mo is 3.16 Å, against 3.28 Å in the perfect sheet. The two sites are 3.30 Å apart, one above the other."}]}], "run_times": ["r²SCAN+rVV10 single point in our DFT code (48 atoms): 16 s on 4 vCPUs (AMD EPYC).", "r²SCAN+rVV10 rough relaxations of the search, up to eight in turn, in our DFT code, 20 runs (47 atoms): 52 to 2,834 s each on 4 vCPUs (AMD EPYC, Intel Xeon).", "relaxations with a learned potential, and not DFT (47 atoms): 9 s on one shared H100.", "relaxations with the learned potential PET-MAD, and not DFT (47 atoms): 57 s on 16 vCPUs (Intel Xeon).", "r²SCAN+rVV10 single point in our DFT code, 7 runs (107 to 108 atoms): 47 to 421 s each on 16 vCPUs (AMD EPYC, Intel Xeon).", "r²SCAN+rVV10 relaxation in our DFT code, 10 runs (107 atoms): 79 to 523 s each on 16 vCPUs (AMD EPYC, AMD EPYC 9755, Intel Xeon).", "HSE06 single point in our DFT code (108 atoms): 20 s on one H200.", "HSE06 relaxation in our DFT code, 14 runs (107 atoms): 14 to 40 s each on one H100.", "HSE06 search for a lower electronic state in our DFT code, 6 runs (107 atoms): 61 to 153 s each on one H100.", "r²SCAN+rVV10 search for a lower electronic state in our DFT code, 6 runs (107 atoms): 322 to 1,175 s each on 16 vCPUs (AMD EPYC, Intel Xeon).", "screened hybrid single point in our DFT code (108 atoms): 43 s on one H200.", "screened hybrid single point with a search for a lower electronic state in our DFT code, 5 runs (107 atoms): 54 to 153 s each on one H100.", "rev-vdW-DF2 single point in our DFT code (108 atoms): 37 s on 16 vCPUs (AMD EPYC).", "rev-vdW-DF2 relaxation with a search for a lower electronic state in our DFT code, 5 runs (107 atoms): 169 to 821 s each on 16 vCPUs (AMD EPYC, Intel Xeon).", "r²SCAN+rVV10 spin–orbit single point in our DFT code (108 atoms): 20 s on one H200.", "r²SCAN+rVV10 spin–orbit single point with a search for a lower electronic state in our DFT code, 5 runs (107 atoms): 21 to 70 s each on one H100."]}